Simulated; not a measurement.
{"formula": "Na3Dy2HoS6", "space_group": "C2/m", "property": "orbital make-up of the electronic states", "method": {"name": "r²SCAN, with Löwdin's projections of the states", "program": "our DFT code", "known_error": "In our tests on 61 crystals, our DFT code and VASP agreed within 0.05 eV on a centre and 1 point on a share nine times in ten, but another choice of orbitals often changes a share by 10 to 60% of itself, and typically moves a centre by 0.1 eV, or by 0.3 for an early metal's d and 0.7 for a metal's p."}, "notes": ["Our DFT code projects the states on free atoms' orbitals, made orthogonal by Löwdin's method, and our own script averages over energy, so counts and shares are approximate.", "A shell's centre is the mean energy of the middle 80% of its filled states, over all its element's atoms, and its marks are the means around their 10% and 90% points. Its count includes its share of the bonds, so a formally empty shell has one too.", "Energies are from the valence-band top, and states are counted down to −17 eV. A shell may have gaps between its marks, so its centre is a mean and needn't be a level. Weight in a distant band can pull a mark far out, and the centre too.", "The shares of the highest filled and the lowest empty state are means over any states that are degenerate with them. Those within 0.3 eV can differ, since a flatter band nearby can outweigh that state.", "The rest of the states lies in shells that aren't named, such as most elements' outer s, or in no orbital, as between the atoms. Most metals' empty p shells aren't projected on, so their neighbours' counts and shares take in part of that weight.", "The d shells of Dy and Ho are wide enough to take in part of the neighbours' states, so their weight in the filled states can be too high.", "The remaining notes are on the crystal's structure and ground state.", "Dy and Ho are calculated as trivalent, with their 4f electrons held in the core, so those moments and levels are left out. Their PAW files are pslibrary's, regenerated with an added f projector that was set by agreement with VASP.", "The gap in r²SCAN is usually too narrow, but the 4f levels that are left out, above all Pr's and Tb's, can really lie inside a wide gap, and make the real one narrower still."], "values": {"filled_shells": {"Dy 5d": {"electrons_per_atom": 1.8, "centre_eV": null, "lower_mark_eV": null, "upper_mark_eV": -1.2}, "Ho 5d": {"electrons_per_atom": 1.8, "centre_eV": null, "lower_mark_eV": null, "upper_mark_eV": -1.2}, "S 3p": {"electrons_per_atom": 4.9, "centre_eV": -1.56, "lower_mark_eV": -2.8, "upper_mark_eV": -0.5}}, "shares_within_0.3_eV_of_the_valence_band_top_percent": {"S 3p": 96, "Dy 5d": 1, "Ho 5d": 1, "the rest": 2}, "shares_within_0.3_eV_of_the_conduction_band_bottom_percent": {"Dy 5d": 53, "Ho 5d": 25, "S 3p": 10, "the rest": 12}, "shares_of_the_highest_filled_state_percent": {"S 3p": 99, "the rest": 1}, "shares_of_the_lowest_empty_state_percent": {"Dy 5d": 54, "Ho 5d": 26, "S 3p": 8, "the rest": 12}}, "structure": {"cell": {"a": 6.863, "b": 11.888, "c": 7, "beta": 109.08}, "sites": [["Na", "2a", 0, 0, 0], ["Na", "4g", 0, 0.3333, 0], ["Dy", "4h", 0, 0.1666, 0.5], ["Ho", "2d", 0, 0.5, 0.5], ["S", "4i", 0.2438, 0, 0.7278], ["S", "8j", 0.2421, 0.3339, 0.7279]], "relaxed_in": "r²SCAN", "starting_structure": "a calculated one from the Alexandria database"}, "ground_state": {"method": "r²SCAN", "program": "our DFT code", "energy_above_hull_meV_per_atom": 0, "magnetic_order_without_4f_moments": "none"}, "notes_on_the_results": {"notes": ["Part of Dy 5d lies far down, among the s bands, which pull its lower mark down to −11.3 eV, and can pull its centre too, which comes out at −3.00 eV, so neither is given as a value.", "Part of Ho 5d lies far down, among the s bands, which pull its lower mark down to −11.3 eV, and can pull its centre too, which comes out at −3.03 eV, so neither is given as a value."]}, "run_times": {"this_property": ["Our DFT code, r²SCAN single point with density of states (12 atoms, 100 k-points, 900-point k-mesh for the density of states): 29 s on 16 vCPUs (Intel Xeon)."]}}